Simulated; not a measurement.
{"formula": "Ca3Mg2Ag", "space_group": "P4/mmm", "property": "relaxed structure and formation energy", "method": {"name": "r²SCAN", "program": "dft", "known_error": "On alloys and other crystals with few anions or none in our tests, it missed measured formation enthalpies by 0.05 eV per atom and volumes by 1.5% on average. Its competing phases and elements may have used any of our builds. Put on one zero, their energies agreed within 0.13 meV per atom in nine of ten, but about one magnetic run in fifty ended in another state."}, "notes": ["A learned potential took the relaxation's first steps, and DFT finished it. No distortion of lower symmetry was looked for, except any that an order of spins or orbitals brings, so the crystal may be unstable against one.", "The hull is built from a list of measured and predicted phases of these elements, in the same method. Most of those were relaxed by a learned potential and then loosely by DFT, which in a few left the potential's cell as it was.", "In our tests the cohesive energies of 22 transition metals missed by 0.4 eV per atom on average, and a compound carries its elements' errors in proportion.", "The states at the Fermi level are averaged over about 0.1 eV.", "A label such as Ca1 counts that element's sites, in the structure's order.", "The formation energy is relative to fcc Ca, hcp Mg and fcc Ag.", "Our list of phases has no other structure of this formula, so none was compared."], "structure": {"cell": {"a": 3.799, "c": 12.085}, "sites": [["Ca", "1a", 0, 0, 0], ["Ca", "2g", 0, 0, 0.3525], ["Mg", "2h", 0.5, 0.5, 0.1729], ["Ag", "1d", 0.5, 0.5, 0.5]], "relaxed_in": "r²SCAN", "before_relaxation": {"source": "a calculated one from the Alexandria database", "space_group": "P4/mmm", "cell": {"a": 3.822, "c": 11.937}, "sites": [["Ca", "1a", 0, 0, 0], ["Ca", "2g", 0, 0, 0.3499], ["Mg", "2h", 0.5, 0.5, 0.1736], ["Ag", "1d", 0.5, 0.5, 0.5]]}}, "values": {"formation_energy_eV_per_atom": -0.136, "energy_above_hull_meV_per_atom": 45, "cohesive_energy_eV_per_atom": 2.23, "band_gap_eV": 0.0, "states_at_fermi_level_per_eV_per_atom": 0.8, "unenhanced_sommerfeld_coefficient_mJ_per_K2_per_mol_of_atoms": 1.88, "density_g_per_cm3": 2.63, "volume_Å3_per_atom": 29.07, "magnetic_order": "none", "dimensions_of_bonding": 3, "is_polar": false, "nearest_neighbours_Å": {"Ca–Ag": 3.22, "Ca–Mg": 3.4}, "neighbours": {"Ca1": "8 Mg at 3.40 Å and 4 Ca at 3.80 Å", "Ca2": "4 Ag at 3.22 Å, 4 Mg at 3.45 Å and 5 Ca (1 at 3.57 and 4 at 3.80 Å)", "Mg": "8 Ca (4 at 3.40 and 4 at 3.45 Å)", "Ag": "8 Ca at 3.22 Å [cube]"}, "shortest_distances_of_other_pairs_Å": {"Mg–Mg": 3.8, "Ag–Ag": 3.8, "Mg–Ag": 3.95}, "lowest_mixture_of_other_formulas": [{"formula": "CaMg2", "space_group": "P6_3/mmc", "share_of_atoms": 0.455, "formation_energy_eV_per_atom": -0.131, "structure_is_from": "the Materials Project"}, {"formula": "Ca5Ag3", "space_group": "I4/mcm", "share_of_atoms": 0.364, "formation_energy_eV_per_atom": -0.257, "structure_is_from": "the Materials Project"}, {"formula": "Ca4MgAg", "space_group": "F-43m", "share_of_atoms": 0.182, "formation_energy_eV_per_atom": -0.155, "structure_is_by_analogy": true}], "energy_above_that_mixture_meV_per_atom": 45}, "notes_on_the_results": {"notes": ["The relaxed crystal is itself among the listed phases, one from Alexandria.", "No lower state came from starting with parallel or opposed spins."]}, "run_times": {"relaxation_and_ground_state": ["The learned potential PET-MAD, first guess at the structure, which DFT may not use (6 atoms): 10 s on 4 vCPUs (AMD EPYC).", "r²SCAN single point, 12 runs: from 6 s (6 atoms, 243 k-points, light settings) to 29 s (12 atoms, 100 k-points, spin-polarised, light settings) on 4 vCPUs, summing to 2.8 min.", "r²SCAN single point (12 atoms, 128 k-points, spin-polarised, light settings): 12 s on 16 vCPUs (AMD EPYC).", "r²SCAN relaxation (6 atoms, 200 k-points, 4 steps): 15 s on 4 vCPUs (AMD EPYC).", "r²SCAN single point with band energies (6 atoms, 256 k-points, bands at 126 k-points): 12 s on 4 vCPUs (AMD EPYC).", "Together these used 17 vCPU-minutes."]}}